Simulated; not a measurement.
{"formula": "Yb2Ni12P7", "space_group": "P-6", "property": "relaxed structure and ground state", "method": {"name": "revPBE", "program": "dft", "in_general": "The crystal is relaxed with density functional theory in a plane-wave PAW code, using revPBE, a GGA functional, with spin. DFT starts from a learned potential's guess (PET-MAD or PET-OMat) where that lies near the starting structure, and from the starting structure too where the guess goes far. A few collinear magnetic orders are tried wherever a moment survives, and the relaxation keeps the starting symmetry unless such an order lowers it. All this is at 0 K, for perfectly ordered crystals, without zero-point energy, spin–orbit coupling, a Hubbard U or long-range dispersion forces."}, "notes": ["Yb's 4f electrons are in the valence. Functionals often place such levels poorly, and we haven't tested revPBE on them."], "values": {"volume_Å3_per_atom": 12.63, "density_g_per_cm3": 7.94, "formation_energy_eV_per_atom": -0.698, "band_gap_eV": 0.0, "magnetic_order": "none"}, "structure": {"cell": {"a": 9.117, "c": 3.684}, "sites": [["Yb", "1a", 0, 0, 0], ["Yb", "1d", "1/3", "2/3", 0.5], ["Ni", "3j", 0.0981, 0.392, 0], ["Ni", "3j", 0.3923, 0.214, 0], ["Ni", "3k", 0.0488, 0.7633, 0.5], ["Ni", "3k", 0.5437, 0.1195, 0.5], ["P", "1e", "2/3", "1/3", 0], ["P", "3j", 0.0773, 0.6289, 0], ["P", "3k", 0.2604, 0.0398, 0.5]], "relaxed_in": "revPBE", "starting_structure": "a calculated one from the Materials Project", "before_relaxation": {"space_group": "P-6", "cell": {"a": 9.016, "c": 3.658}, "sites": [["Yb", "1a", 0, 0, 0], ["Yb", "1d", "1/3", "2/3", 0.5], ["Ni", "3j", 0.1019, 0.394, 0], ["Ni", "3j", 0.3903, 0.2104, 0], ["Ni", "3k", 0.0469, 0.764, 0.5], ["Ni", "3k", 0.5464, 0.1195, 0.5], ["P", "1e", "2/3", "1/3", 0], ["P", "3j", 0.0746, 0.6274, 0], ["P", "3k", 0.2617, 0.0375, 0.5]]}}, "notes_on_the_results": {"notes": ["Relaxed Yb₂Ni₁₂P₇: space group P-6, 21 atoms in the primitive cell, 12.63 Å³ per atom, 7.94 g/cm³", "Neighbours: Yb1 has 6 P at 2.88 Å and 12 Ni (6 at 3.03, 3 at 3.10 and 3 at 3.22 Å) [YbP₆ trigonal prism; 3 more P at 3.79 Å]. Yb2 has 6 P at 2.86 Å and 9 Ni (6 at 2.98 and 3 at 3.13 Å) [YbP₆ trigonal prism; 3 more P at 3.78 Å]. Ni1 and Ni3 have 4 P at 2.26 to 2.36 Å, 5 Ni at 2.52 to 2.83 Å and 3 Yb at 2.98 to 3.22 Å [NiP₄ tetrahedron, angles 104 to 113°]. Ni2 has 4 P (1 at 2.17, 1 at 2.24 and 2 at 2.34 Å), 7 Ni at 2.52 to 2.72 Å and 1 Yb at 3.10 Å [NiP₄ tetrahedron, angles 99 to 114°]. Ni4 has 5 P (1 at 2.31, 2 at 2.50 and 2 at 2.60 Å) and 9 Ni at 2.68 to 2.94 Å. P1 has 9 Ni (3 at 2.17 and 6 at 2.50 Å) [PNi₉ tricapped trigonal prism]. P2 has 7 Ni (5 at 2.24 to 2.30 and 2 at 2.60 Å) and 2 Yb at 2.86 Å. P3 has 7 Ni at 2.28 to 2.36 Å and 2 Yb at 2.88 Å. The shortest Yb–Yb distance is 3.68 Å.", "Formation energy: −0.698 eV per atom, from fcc Yb (space group Fm-3m), ferromagnetic fcc Ni (space group Fm-3m) and black P (space group Cmce; measured enthalpies usually start from red P or else from white P, which lies higher).", "Magnetism: no moments. No lower state came from starting with parallel or opposed spins.", "Band gap (revPBE): none, so it is a metal. The density of states at the Fermi level, averaged over about 0.1 eV, is 0.84 per eV per atom."]}, "run_times": {"this_calculation": ["revPBE single point, 11 runs (21 atoms): from 57 s (160 k-points, light settings) to 12 min (160 k-points, spin-polarised, light settings) on 4 vCPUs, summing to 81 min.", "revPBE single point, 4 runs: from 19 s (21 atoms, 504 k-points) to 11 min (21 atoms, 160 k-points, spin-polarised, light settings) on 16 vCPUs, summing to 18 min.", "revPBE relaxation (21 atoms, 250 k-points, 8 steps): 2.1 min on 16 vCPUs (AMD EPYC).", "revPBE single point with band energies (21 atoms, 275 k-points, bands at 132 k-points): 53 s on 16 vCPUs (AMD EPYC).", "Together these used 11 vCPU-hours."]}}